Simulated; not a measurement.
{"formula": "C13H10N2O", "space_group": "P2_1", "property": "refractive index and optical absorption", "method": {"name": "r²SCAN+rVV10 by independent particles, moved to HSE06's gap, without excitons, local fields, phonons or spin–orbit coupling", "program": "dft", "known_error": "In our tests on three crystals of molecules or rare-gas atoms the refractive index was 6 to 9% too high, partly because their relaxed cells are denser than the measured ones."}, "notes": ["Local fields, which are strong in a molecule or a molecular ion, would lower the index most along its bonds, and can halve the birefringence, though they hardly changed a carbonate's.", "The onsets rest on HSE06's gap, which is too narrow in such crystals, and leave out excitons, which lower a real edge and so take back much of that error, or reverse it. In our two tests, that gap lay 0.3 and 0.4 eV above the measured edge of absorption.", "Coordinates of k are in the reciprocal axes of the conventional cell.", "The remaining notes are on the crystal's structure and ground state.", "In a crystal of molecules, the gap in r²SCAN+rVV10 was typically 35 to 45% narrower than by G₀W₀ in our tests."], "values": {"refractive_index_at_long_wavelengths": 1.94, "electronic_permittivity": 3.78, "refractive_index_at_589_nm": 2.05, "refractive_index_at_589_nm_by_polarisation": {"at 28° from a": 1.6, "at 31° from c": 2.09, "along b": 2.39}, "birefringence_at_long_wavelengths": 0.647, "birefringence_at_589_nm": 0.79, "abbe_number": 11, "onset_of_direct_absorption_at_1_per_μm_eV": 3.69, "onset_above_band_gap_eV": 0.26, "onset_of_direct_absorption_at_10_per_μm_eV": 3.71, "direct_absorption_at_589_nm_per_μm": 0, "efficiency_of_an_ideal_solar_cell_0.5_μm_thick_by_direct_absorption_percent": 0.5}, "structure": {"cell": {"a": 3.708, "b": 21.925, "c": 5.707, "beta": 93.43}, "sites": [["C", "2a", 0.0176, 0, 0.1252], ["C", "2a", 0.0371, 0.3944, 0.7582], ["C", "2a", 0.0912, 0.4409, 0.9244], ["C", "2a", 0.138, 0.9085, 0.4617], ["C", "2a", 0.1545, 0.3325, 0.8049], ["C", "2a", 0.1824, 0.0137, 0.3449], ["C", "2a", 0.249, 0.2358, 0.7618], ["C", "2a", 0.2427, 0.9684, 0.5121], ["C", "2a", 0.2696, 0.1755, 0.6863], ["C", "2a", 0.3978, 0.2523, 0.9863], ["C", "2a", 0.4169, 0.651, 0.938], ["C", "2a", 0.4333, 0.7108, 0.86], ["C", "2a", 0.4383, 0.1338, 0.8389], ["H", "2a", 0.0235, 0.5354, 1.0061], ["H", "2a", 0.1052, 0.825, 0.5546], ["H", "2a", 0.1563, 0.1621, 0.5145], ["H", "2a", 0.2177, 0.4301, 0.0953], ["H", "2a", 0.2693, 0.0599, 0.3846], ["H", "2a", 0.286, 0.6168, 0.8249], ["H", "2a", 0.3219, 0.7243, 0.6879], ["H", "2a", 0.373, 0.9784, 0.6827], ["H", "2a", 0.4281, 0.3403, 0.143], ["H", "2a", 0.4607, 0.0866, 0.7849], ["O", "2a", 0.2054, 0.8648, 0.6248], ["N", "2a", 0.0995, 0.2868, 0.6529], ["N", "2a", 0.3318, 0.3137, 0.0076]], "relaxed_in": "r²SCAN+rVV10", "starting_structure": "a measured one from the Crystallography Open Database"}, "ground_state": {"method": "r²SCAN+rVV10", "program": "dft", "energy_above_hull_meV_per_atom": 167, "magnetic_order": "none"}, "notes_on_the_results": {"notes": ["Every transition is moved up by 0.66 eV, which makes the least direct gap 3.69 eV, as in HSE06. The band gap in HSE06 is 3.43 eV, and without phonons nothing is absorbed between the two.", "The transition across r²SCAN+rVV10's least direct gap, at the zone-boundary point k = (0, 0, 0.5), is allowed: its Kane energy 2|p|²/m is 1.10 eV, as a mean over polarisations. Another strong transition lies only 0.06 eV higher, and isn't counted.", "Some polarisation reaches 1 per μm at 3.69 eV, and at 4.38 eV all of them do, a spread of 0.68 eV. The first polarisation lies along b and the last at 13° from a, 90° apart.", "Up to 11 eV, the mean ε₂, smoothed by 0.1 eV, has 5 peaks, of which the lowest in energy and the most prominent are 9.3 at 3.9 eV, 3.5 at 4.5 eV, 5.1 at 5.7 eV and 1.4 at 9.2 eV."]}, "run_times": {"this_property": ["HSE06 single point with band energies (52 atoms, 24 k-points, bands at 6 k-points): 35 s on 32 vCPUs (AMD EPYC).", "r²SCAN+rVV10 single point with independent-particle optics (52 atoms, 36 k-points, 18-point k-mesh for the optics, 196 bands, k·p interpolation between the k-points): 33 s on 16 vCPUs (AMD EPYC).", "r²SCAN+rVV10 single point with independent-particle optics (52 atoms, 36 k-points, 1 k-point for the optics, 71 empty bands): 33 s on 16 vCPUs (AMD EPYC).", "Together these used 36 vCPU-minutes."]}}